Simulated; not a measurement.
{"formula": "BaSnO3", "space_group": "Pm-3m", "property": "sound speeds, the Debye temperature, and rough estimates of the thermal conductivity", "method": {"name": "Christoffel's equation for sound, starting from the crystal as relaxed in PBE", "program": "dft", "run_in": "PBE", "by_quantity": ["Debye temperature, longitudinal speed of sound, transverse speed of sound: PBE, from the elastic constants"], "in_general": "The elastic constants, from strained cells in the ground state's own method, give the speeds and the Debye temperature. Cahill's model gives the conductivity of a glass, and Slack's formula a rough one for the crystal, with no scattering calculated and the anharmonicity guessed from Poisson's ratio. In our test on 51 measured crystals, with r²SCAN's elastic constants, Slack's was typically off by a factor of 2.6, either way. The ground state's own program gives the stresses. Our own scripts fit the elastic constants to them, and apply the published formulas."}, "structure": {"cell": {"a": 4.176}, "sites": [["Ba", "1a", 0, 0, 0], ["Sn", "1b", 0.5, 0.5, 0.5], ["O", "3c", 0, 0.5, 0.5]], "relaxed_in": "PBE", "starting_structure": "a measured one from the Crystallography Open Database"}, "values": {"longitudinal_sound_speed_of_a_polycrystal_in_km/s": 6.04, "shear_sound_speed_of_a_polycrystal_in_km/s": 3.58, "Debye_mean_of_the_sound_speeds_in_km/s": 3.96, "highest_sound_speed_in_any_direction_in_km/s": 6.05, "lowest_sound_speed_in_any_direction_in_km/s": 3.55, "acoustic_impedance_of_a_polycrystal_in_MRayl": 41.8, "Debye_temperature_from_the_elastic_constants_in_K": 483, "least_lattice_thermal_conductivity_at_300_K_by_Cahill's_model_in_W/(m_K)": 1.06, "lattice_thermal_conductivity_at_300_K_by_Slack's_formula_in_W/(m_K)": 31.3}, "notes_on_the_results": {"notes": ["Sound, from the elastic constants by the DFT code's PBE: in a polycrystal 6.04 km/s lengthwise and 3.58 in shear, from a bulk modulus of 134 GPa, a shear modulus of 88.7 GPa and a density of 6.93 g/cm³. Its acoustic impedance is 41.8 MRayl.", "The three waves' speeds in km/s are 6.01, 3.60 and 3.60 along a. Over all directions they range from 3.55 to 6.05.", "Debye temperature: 483 K, from a mean speed of 3.96 km/s, which is over the single crystal's directions and weights the slowest waves most.", "Cahill's model gives 1.06 W/(m K) at 300 K for the conductivity that its lattice would have as a glass, which is roughly the least that it could have.", "Slack's formula gives 31 W/(m K) at 300 K, for 5 atoms in the primitive cell and a Grüneisen parameter of 1.41, which is only guessed from Poisson's ratio, 0.23. No scattering of phonons was calculated."]}, "run_times": {"this_calculation": ["PBE relaxation in a fixed cell for the elastic constants, 2 runs (5 atoms, 16×16×16 k-mesh, 1 step): 6 to 16 s each on 16 vCPUs (Intel Xeon)."]}}